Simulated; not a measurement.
{"formula": "Pt2Cu3Zn3", "space_group": "Pmmm", "property": "orbital make-up of the electronic states", "method": {"name": "r²SCAN, with Löwdin's projections of the states", "program": "our DFT code", "known_error": "In our tests on 61 crystals, our DFT code and VASP agreed within 0.05 eV on a centre and 1 point on a share nine times in ten, but another choice of orbitals often changes a share by 10 to 60% of itself, and typically moves a centre by 0.1 eV, or by 0.3 for an early metal's d and 0.7 for a metal's p."}, "notes": ["Our DFT code projects the states on free atoms' orbitals, made orthogonal by Löwdin's method, and our own script averages over energy, so counts and shares are approximate.", "A shell's centre is the mean energy of the middle 80% of its filled states, over all its element's atoms, and its marks are the means around their 10% and 90% points. Its count includes its share of the bonds, so a formally empty shell has one too.", "In our tests against measurement (in arXiv:1505.05245 and arXiv:2007.11150), r²SCAN put the d states of Zn and Cd 1.6 to 3.2 eV too high.", "Energies are from the Fermi level, and states are counted down to −12 eV, or −17 for Zn 3d. A shell may have gaps between its marks, so its centre is a mean and needn't be a level. Weight in a distant band can pull a mark far out, and the centre too.", "Densities of states are of both spins, and are converged to about 5%, except beside narrow peaks and in dips. Those at the Fermi level are averaged over about 0.1 eV, so beside a steep edge they take in its tail.", "These states are calculated without spin–orbit coupling, which would split Pt 5d."], "caution": "Some of these results are doubtful; see the notes after them.", "values": {"filled_shells": {"Pt 5d": {"electrons_per_atom": 9.3, "centre_eV": -3.71, "lower_mark_eV": -6.1, "upper_mark_eV": -1.8}, "Cu 3d": {"electrons_per_atom": 9.8, "centre_eV": -3.15, "lower_mark_eV": -4.7, "upper_mark_eV": -2.0}, "Zn 3d": {"electrons_per_atom": 10.0, "centre_eV": -7.77, "lower_mark_eV": -8.3, "upper_mark_eV": -6.9}}, "states_at_the_fermi_level_per_eV_per_atom": 0.3, "mean_states_per_eV_per_atom_in_ranges_from_the_fermi_level": {"−1.5 to 0 eV": 0.29, "−0.3 to 0 eV": 0.27, "0 to 0.3 eV": 0.3, "0 to 1.5 eV": 0.29}, "shares_at_the_fermi_level_percent": {"Pt 5d": 21, "Cu 3d": 13, "Zn 3d": 1, "the rest": 65}, "states_at_the_fermi_level_per_eV_per_atom_of_its_element": {"Pt 5d": 0.25, "Cu 3d": 0.11, "Zn 3d": 0.01}}, "structure": {"cell": {"a": 3.766, "b": 3.79, "c": 7.359}, "sites": [["Pt", "2q", 0, 0, 0.2507], ["Cu", "1e", 0, 0.5, 0], ["Cu", "2t", 0.5, 0.5, 0.246], ["Zn", "1b", 0.5, 0, 0], ["Zn", "1d", 0.5, 0, 0.5], ["Zn", "1g", 0, 0.5, 0.5]], "relaxed_in": "r²SCAN", "starting_structure": "a calculated one from the Alexandria database"}, "ground_state": {"method": "r²SCAN", "program": "our DFT code", "energy_above_hull_meV_per_atom": 8, "magnetic_order": "none"}, "notes_on_the_results": {"notes": ["Within 1.5 eV of the Fermi level the density of states, per eV and atom and averaged over about 0.1 eV, is highest (0.62) at the lower end of that range. Within 1.5 eV of the Fermi level it is lowest (0.20) at −0.70 eV.", "The rest of the states lies in shells that aren't named, such as most elements' outer s, or in no orbital, as between the atoms. At the Fermi level it is so large that the named shells are a poor description. Most metals' empty p shells aren't projected on, so their neighbours' counts and shares take in part of that weight."]}, "run_times": {"this_property": ["Our DFT code, r²SCAN single point with density of states (8 atoms, 450 k-points, 2,601-point k-mesh for the density of states): 21 s on 16 vCPUs (AMD EPYC)."]}}